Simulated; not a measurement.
{"formula": "Na5IBr4", "space_group": "I4/mmm", "property": "refractive index and optical absorption", "method": {"name": "r²SCAN with spin–orbit coupling, by independent particles, with the shift that would give HSE06's gap without the coupling, and without excitons, local fields or phonons", "program": "dft", "known_error": "In our tests it missed 15 measured gaps of compounds of Tl, Pb or Bi by 0.4 eV on average, mostly too low, and eight refractive indices were 4% too high."}, "notes": ["Each transition is smeared by 0.1 eV, which limits how well an onset is placed.", "The onsets rest on HSE06's gap, which is too narrow in such halides, and leave out excitons, which lower a real edge and so take back part of that error. In our tests on five, that gap lay from 1.5 eV under the measured edge of absorption to 0.3 above it.", "The remaining notes are on the crystal's structure and ground state.", "The gap of a halide in r²SCAN+rVV10 is typically 25 to 35% too narrow, by our tests.", "With spin–orbit coupling a gap in r²SCAN+rVV10 is usually too narrow, so it needn't be nearer the real one than the gap without."], "structure": {"cell": {"a": 4.261, "c": 29.975}, "sites": [["Na", "2a", 0, 0, 0], ["Na", "4e", 0, 0, 0.2006], ["Na", "4e", 0, 0, 0.395], ["I", "2b", 0, 0, 0.5], ["Br", "4e", 0, 0, 0.1026], ["Br", "4e", 0, 0, 0.2984]], "relaxed_in": "r²SCAN+rVV10", "starting_structure": "a calculated one from the Alexandria database"}, "values": {"refractive_index_at_long_wavelengths": 1.72, "electronic_permittivity": 2.97, "refractive_index_at_589_nm": 1.76, "refractive_index_at_589_nm_by_polarisation": {"across c": 1.76, "along c": 1.75}, "birefringence_at_long_wavelengths": 0.002, "birefringence_at_589_nm": 0.002, "abbe_number": 32, "onset_of_direct_absorption_at_1_per_μm_eV": 4.92, "onset_above_band_gap_eV": 0.25, "onset_of_direct_absorption_at_10_per_μm_eV": 6.11, "direct_absorption_at_589_nm_per_μm": 0, "efficiency_of_an_ideal_solar_cell_0.5_μm_thick_by_direct_absorption_percent": 0.0}, "ground_state": {"method": "r²SCAN+rVV10", "program": "dft", "energy_above_hull_meV_per_atom": 14, "magnetic_order": "none"}, "notes_on_the_results": {"notes": ["Every transition is moved up by 0.35 eV, which without the coupling would make the least direct gap 4.99 eV, as in HSE06. The coupling narrows r²SCAN's least direct gap by 0.31 eV, to 4.33 eV, which the shift makes 4.68 eV. It narrows r²SCAN's band gap by 0.29 eV, and the same change turns the 4.96 eV in HSE06 into 4.67 eV.", "The polarisations' onsets lie close together: their spread, from where one reaches 1 per μm to where all do, is 0.07 eV.", "Up to 12 eV, the mean ε₂, smoothed by 0.1 eV, has peaks of 5.7 at 8.1 eV and 4.6 at 10.2 eV.", "Without the coupling, by the same functional and shift, absorption would reach 1 per μm at 5.10 eV, which is 0.14 eV above its band gap of 4.96 eV; the spread between polarisations would be 0.16 eV; the index at 589 nm would be 1.75; the Abbe number would be 32.9; a film's efficiency would be 0.0%.", "The remaining notes are on the crystal's structure and ground state.", "Another structure of this formula, one from Alexandria in space group C2/m, lies 5 meV per atom below the crystal."]}, "run_times": {"this_property": ["r²SCAN single point, 2 runs (10 atoms): 7 s (49 k-points) and 14 s (144 k-points) on 4 vCPUs (Intel Xeon).", "r²SCAN single point with band energies, 2 runs (10 atoms, 49 k-points): 9 s (bands at 8 k-points) and 17 s (bands at 34 k-points) on 4 vCPUs (Intel Xeon).", "HSE06 single point with band energies (10 atoms, 25 k-points, bands at 2 k-points): 12 s on 16 vCPUs (Intel Xeon).", "r²SCAN+SOC single point with band energies (10 atoms, 49 k-points, with a search for the band edges over many further k-points): 9 s on 16 vCPUs (Intel Xeon).", "r²SCAN+SOC single point with independent-particle optics (10 atoms, 81 k-points, 5,184-point k-mesh for the optics, 188 bands): 7.5 min on 16 vCPUs (Intel Xeon).", "r²SCAN single point with independent-particle optics (10 atoms, 81 k-points, 5,184-point k-mesh for the optics, 94 bands): 46 s on 16 vCPUs (Intel Xeon).", "r²SCAN single point with independent-particle optics (10 atoms, 81 k-points, 94 bands, k·p interpolation between the k-points): 58 s on 4 vCPUs (Intel Xeon).", "Together these used 2.4 vCPU-hours."]}}